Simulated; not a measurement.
{"formula": "MnPSe3", "space_group": "R-3", "property": "magnetic ground state among collinear orders", "method": {"name": "r²SCAN+rVV10", "program": "dft", "known_error": "On insulators without a U in our tests, it told rightly whether a magnet has a net moment or is an antiferromagnet in 124 of 135, missed measured ordered moments by 0.4 μB on average, and gave an order to 9 of 22 that really have none."}, "notes": ["The moments are spins alone, and a site's is that within a sphere whose radius is about 0.4 of its atom's shortest bond.", "Without a U, the gap in r²SCAN+rVV10 of a compound with moments on an open d shell can be several times too narrow."], "caution": "Some of these results are doubtful; see the notes after them.", "values": {"magnetic_order": "antiferromagnetic", "kind_of_order_is_decided_in_this_method": true, "net_moment_μB_per_formula_unit": 0.0, "site_moments_μB": {"Mn": [4.38, -4.38]}, "list_of_orders": [{"order": "the ground state's order (spins opposed in all of the Mn–Mn pairs at 3.68 Å and all at 6.74 Å)", "energy_meV_per_magnetic_atom": -44}, {"order": "spins opposed in all of the Mn–Mn pairs at 3.68 Å and none at 6.74 Å", "energy_meV_per_magnetic_atom": -44}, {"order": "spins opposed in 1/3 of the Mn–Mn pairs at 3.68 Å and all at 6.74 Å", "energy_meV_per_magnetic_atom": -29}, {"order": "spins opposed in 1/3 of the Mn–Mn pairs at 3.68 Å and none at 6.74 Å", "energy_meV_per_magnetic_atom": -29}, {"order": "parallel spins", "energy_meV_per_magnetic_atom": 0}]}, "structure": {"cell": {"a": 6.354, "c": 20.071}, "sites": [["Mn", "6c", 0, 0, 0.1675], ["P", "6c", 0, 0, 0.4446], ["Se", "18f", -0.0009, 0.3351, 0.2512]], "relaxed_in": "r²SCAN+rVV10", "starting_structure": "a calculated one from the Materials Project"}, "ground_state": {"method": "r²SCAN+rVV10", "program": "dft", "energy_above_hull_meV_per_atom": 0}, "notes_on_the_results": {"notes": ["By their coarse meshes of k-points, the list's energies can be several meV off.", "Spins are opposed in all of the Mn–Mn pairs at 3.67 Å. The spins form alternating (101) layers, 1.8 to 3.5 Å apart.", "This is the lowest state found from eight collinear starts. The list's distances and energies, per Mn, are from rougher runs with fewer k-points, on the structure relaxed from parallel spins. With the two compared states relaxed and with the full k-points, this state lies 45 meV per Mn below parallel spins. The list leaves out further states, from −23 up."]}}